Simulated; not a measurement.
{"material": "amorphous SiO₂/largely crystalline HfO₂ with an oxide layer of 75% Tb and 25% Ca", "family": "dipole layers between amorphous silica and largely crystalline hafnia", "design": {"dopant": "Tb", "codopant": "Ca", "share": 25}, "added_cations_1e14_per_cm2": {"Ca": 1.81, "Tb": 5.44}, "method": "Learned potentials made this structure. NEP89 quenched the two films, and PET-MAD relaxed them, and then, with every mass set to 25 u, melted the middle of the stack at 5000 K, held it at 3200 K for 4.5 ps, cooled it to 1400 K in 9 ps and then to 100 K, and relaxed it. r²SCAN in our DFT code at 500 eV (PAW, Γ point, dipole correction) then relaxed it for up to 12 steps, towards 0.12 eV/Å. Atoms tagged 0 stayed where the potentials put them, and those tagged 2 moved as one body. The undoped stacks' and crystalline oxides' values were calculated beforehand in our DFT code, with the same PAW files. A threshold shift is the vacuum step of a blank, which is the same stack with a layer of HfO₂, less this stack's. The learned potential is poor for open 4f shells, so it melted Y in place of Tb, and only the DFT relaxation tells the two apart. There Tb is trivalent, with its 4f electrons held in the core, so their levels are left out of the gap.", "check_against_measurements": "This method missed its check: for six elements, differences between mean shifts were 0.32 V off, where 0.25 was allowed and predicting no change gives 0.44. That supports a large change's direction, and not its size. The other quantities are unchecked. No measured shift was compared for Ca. No measured shift was compared for Tb.", "limits": "There is no silicon channel, gate metal or fixed charge, and the layer was put at the interface by hand. The potentials have no explicit long-range electrostatics. PET-MAD's energies favour large dipoles more than r²SCAN's do, so it probably exaggerates differences between layers. The slab's free faces can set its gap. The melt's height is fixed by an assumed volume for each oxide, which the added thickness mostly repeats.", "note": "This is one small glass. Its step scatters from glass to glass by 0.6 to 1.2 V, depending on the layer, so only the mean of many is a prediction. A state's shares are as our DFT code divides it among the atoms, and another division would give other shares.", "caution": "Some of these results are doubtful; see the notes after them.", "zero_of_the_shifts": "The blank only adds HfO₂ to HfO₂, which should shift nothing, yet its vacuum step lies 0.26 ± 0.05 V from that of the stack with no layer, for an unknown cause. So the zero of these shifts is unsure by about that much, and those from the blank were mostly more negative than the measured ones.", "threshold_shift_of_all_cells_V": {"mean": -0.544, "standard_error": 0.074, "cells": 127, "mean_from_the_stack_with_no_layer": -0.282}, "r2SCAN": {"vacuum_step_hafnia_less_silica_eV": -1.086, "slab_gap_eV": 4.2, "highest_filled_state_shares": {"Si": 0.01, "O": 0.94, "Hf": 0.02, "Tb": 0.02, "Ca": 0.01}, "lowest_empty_state_shares": {"Si": 0.0, "O": 0.4, "Hf": 0.59, "Tb": 0.0, "Ca": 0.0}, "threshold_shift_V": -0.286, "largest_force_left_eV_per_angstrom": 0.062, "dopants": {"Ca": {"effective_coordination_number": 4.08, "oxygen_bond_angstrom": 2.311, "share_of_its_oxygens_on_Si": 0.33, "share_of_its_oxygens_on_Hf": 0.56}, "Tb": {"effective_coordination_number": 5.43, "oxygen_bond_angstrom": 2.291, "share_of_its_oxygens_on_Si": 0.44, "share_of_its_oxygens_on_Hf": 0.52}}, "Si_O_Si_bridges": 42, "oxygens_on_one_Si": 12, "O_O_bonds": 0}, "structure_from_the_learned_potentials": {"cell_angstrom": [10.5, 10.5, 29.0], "elements": "Si Si Si O Si O Si O O O O Si Si Si Si O O Si O Si Si O O Si O Si O O Si O O Si O Si O Si Si O Si Si Si O O O O O O O O Si O O O O Si O O O O O O O O O O O O O O O O O O Hf Hf O O O O O O O O O Hf O O O O O O O O Hf O O O Hf O Hf O O Hf O Hf Hf Hf O O O Hf O O Hf Hf O O Hf O O Hf Hf O O O Hf Hf O O Hf Hf O Hf O O O O Hf Hf O O Hf O O Tb O O Tb O Ca O O Tb Tb O Ca O O O Tb O Tb O", "tags": "1011110001110111010111011010011010000100011100000101010010010000010101112111121121112221222121112212112211222222221122221121211112112121121212211111111111111111111", "positions_angstrom": [[2.96, 6.659, 11.375], [4.583, 10.281, 6.159], [5.605, 5.776, 11.0], [0.807, 1.781, 11.016], [9.748, 8.898, 12.102], [8.215, 3.927, 10.163], [7.96, 3.932, 8.544], [3.571, 0.845, 5.401], [2.392, 4.998, 7.663], [7.603, 0.742, 17.691], [5.85, 6.747, 9.741], [7.865, 8.073, 14.484], [2.43, 1.911, 5.918], [2.324, 1.28, 11.193], [4.905, 2.694, 10.58], [2.939, 0.642, 9.843], [4.439, 0.126, 7.762], [5.603, 8.854, 18.852], [9.932, 1.533, 7.417], [8.469, 5.109, 11.286], [9.727, 1.353, 11.243], [4.49, 6.377, 12.007], [4.771, 2.489, 8.939], [2.216, 9.113, 12.811], [5.065, 4.299, 10.682], [3.667, 1.329, 8.563], [3.117, 6.405, 9.778], [2.744, 3.464, 5.49], [8.448, 7.494, 6.716], [8.511, 8.293, 12.935], [2.321, 0.213, 12.45], [3.612, 7.319, 6.446], [2.046, 5.659, 12.187], [7.721, 10.218, 5.977], [0.664, 5.128, 5.797], [2.115, 6.365, 8.494], [6.062, 6.389, 8.184], [8.541, 1.503, 14.696], [2.249, 4.91, 6.038], [8.604, 1.15, 8.271], [9.87, 1.815, 5.813], [3.359, 2.551, 11.427], [10.022, 8.485, 10.554], [8.854, 6.312, 10.268], [9.361, 3.34, 5.476], [0.924, 1.578, 5.348], [7.606, 2.42, 8.086], [9.434, 7.773, 7.993], [8.337, 8.736, 5.675], [9.852, 7.275, 9.478], [4.711, 6.505, 7.324], [5.884, 1.692, 11.255], [7.852, 10.403, 7.59], [9.698, 10.486, 12.115], [9.651, 4.77, 6.219], [9.295, 4.494, 7.792], [0.69, 6.442, 9.208], [6.132, 10.405, 5.632], [3.072, 6.178, 5.39], [9.172, 4.9, 12.697], [4.128, 8.732, 5.86], [7.008, 7.414, 7.409], [8.808, 6.131, 5.885], [6.715, 4.896, 8.174], [2.352, 7.602, 7.455], [0.632, 8.568, 12.967], [8.712, 0.802, 5.234], [2.778, 8.266, 11.576], [2.51, 1.845, 7.545], [9.038, 0.992, 9.814], [6.975, 5.63, 11.834], [9.038, 2.385, 12.225], [8.639, 1.734, 23.693], [3.167, 6.703, 19.482], [8.525, 0.038, 19.582], [5.104, 7.597, 17.964], [7.262, 1.659, 20.068], [8.609, 3.485, 21.738], [3.156, 5.764, 14.85], [7.044, 3.614, 18.375], [0.954, 8.72, 23.766], [4.607, 8.737, 20.146], [2.011, 3.251, 17.8], [2.057, 5.192, 19.852], [4.763, 5.223, 22.223], [8.642, 8.727, 23.702], [8.606, 10.474, 21.746], [0.127, 9.37, 15.901], [5.883, 3.476, 21.926], [3.393, 1.727, 23.705], [8.612, 6.985, 21.737], [2.025, 1.721, 19.807], [0.639, 6.979, 21.937], [3.146, 3.475, 19.535], [2.084, 0.148, 17.789], [0.209, 1.651, 16.173], [3.394, 8.718, 23.693], [7.353, 6.976, 23.319], [2.315, 3.139, 14.742], [10.019, 5.231, 22.224], [9.713, 8.836, 20.113], [5.014, 10.313, 18.296], [7.347, 3.48, 23.319], [3.36, 6.956, 21.745], [8.687, 7.097, 19.596], [3.171, 0.008, 19.558], [10.019, 8.726, 22.236], [3.353, 10.48, 21.748], [3.354, 3.467, 21.739], [3.392, 5.214, 23.699], [10.019, 1.728, 22.231], [0.952, 1.729, 23.761], [0.949, 5.229, 23.757], [7.35, 10.478, 23.327], [8.993, 0.307, 16.149], [0.533, 5.234, 15.831], [0.631, 3.478, 21.94], [2.104, 10.474, 23.336], [6.203, 8.724, 23.75], [0.632, 10.476, 21.953], [8.581, 3.392, 19.662], [5.644, 5.159, 18.022], [6.198, 5.227, 23.748], [9.788, 3.436, 18.084], [8.639, 5.235, 23.69], [2.302, 4.503, 16.224], [5.993, 1.784, 18.553], [6.36, 7.455, 14.392], [4.531, 1.667, 20.061], [2.102, 6.97, 23.33], [0.788, 8.798, 17.91], [7.437, 6.151, 18.385], [4.762, 1.728, 22.228], [2.061, 7.773, 16.757], [6.2, 1.733, 23.752], [9.816, 1.722, 20.034], [9.975, 10.488, 18.143], [4.77, 8.722, 22.226], [0.598, 1.849, 18.223], [5.878, 10.477, 21.942], [2.158, 8.59, 19.455], [2.103, 3.474, 23.327], [5.885, 6.973, 21.928], [9.395, 5.249, 20.108], [6.954, 5.241, 14.192], [7.809, 9.434, 15.314], [5.571, 3.714, 13.585], [4.355, 7.233, 15.802], [5.772, 5.498, 16.113], [1.938, 0.41, 15.507], [8.883, 6.962, 15.151], [4.632, 3.255, 18.05], [9.882, 3.161, 14.232], [9.085, 5.324, 16.918], [8.383, 4.13, 15.327], [6.933, 1.894, 13.136], [3.522, 5.654, 17.636], [9.98, 7.216, 18.031], [7.179, 8.864, 19.294], [0.764, 7.386, 15.013], [4.691, 5.286, 19.997], [3.504, 4.236, 13.209], [2.762, 8.86, 14.299]]}, "structure_after_r2SCAN": {"cell_angstrom": [10.5, 10.5, 29.0], "elements": "Si Si Si O Si O Si O O O O Si Si Si Si O O Si O Si Si O O Si O Si O O Si O O Si O Si O Si Si O Si Si Si O O O O O O O O Si O O O O Si O O O O O O O O O O O O O O O O O O Hf Hf O O O O O O O O O Hf O O O O O O O O Hf O O O Hf O Hf O O Hf O Hf Hf Hf O O O Hf O O Hf Hf O O Hf O O Hf Hf O O O Hf Hf O O Hf Hf O Hf O O O O Hf Hf O O Hf O O Tb O O Tb O Ca O O Tb Tb O Ca O O O Tb O Tb O", "tags": "1011110001110111010111011010011010000100011100000101010010010000010101112111121121112221222121112212112211222222221122221121211112112121121212211111111111111111111", "positions_angstrom": [[3.011, 6.806, 11.334], [4.583, 10.281, 6.159], [5.63, 5.825, 10.972], [0.835, 1.924, 10.963], [9.879, 8.994, 12.029], [8.24, 3.968, 10.148], [7.96, 3.932, 8.544], [3.571, 0.845, 5.401], [2.392, 4.998, 7.663], [7.709, 0.986, 17.549], [5.861, 6.799, 9.722], [7.961, 8.24, 14.378], [2.43, 1.911, 5.918], [2.334, 1.388, 11.159], [4.917, 2.751, 10.559], [2.934, 0.669, 9.849], [4.439, 0.126, 7.762], [5.709, 9.133, 18.675], [9.932, 1.533, 7.417], [8.505, 5.172, 11.237], [9.768, 1.448, 11.208], [4.528, 6.452, 11.972], [4.771, 2.489, 8.939], [2.331, 9.242, 12.753], [5.063, 4.362, 10.639], [3.667, 1.329, 8.563], [3.136, 6.482, 9.751], [2.744, 3.464, 5.49], [8.448, 7.494, 6.716], [8.622, 8.411, 12.834], [2.352, 0.356, 12.442], [3.612, 7.319, 6.446], [2.05, 5.87, 12.159], [7.721, 10.218, 5.977], [0.664, 5.128, 5.797], [2.115, 6.365, 8.494], [6.062, 6.389, 8.184], [8.568, 1.706, 14.635], [2.249, 4.91, 6.038], [8.604, 1.15, 8.271], [9.87, 1.815, 5.813], [3.379, 2.638, 11.388], [10.131, 8.531, 10.496], [8.832, 6.391, 10.226], [9.361, 3.34, 5.476], [0.924, 1.578, 5.348], [7.606, 2.42, 8.086], [9.434, 7.773, 7.993], [8.337, 8.736, 5.675], [9.886, 7.302, 9.462], [4.711, 6.505, 7.324], [5.902, 1.769, 11.249], [7.852, 10.403, 7.59], [9.86, 10.579, 12.065], [9.651, 4.77, 6.219], [9.295, 4.494, 7.792], [0.688, 6.412, 9.199], [6.132, 10.405, 5.632], [3.072, 6.178, 5.39], [9.258, 5.012, 12.62], [4.128, 8.732, 5.86], [7.008, 7.414, 7.409], [8.808, 6.131, 5.885], [6.715, 4.896, 8.174], [2.352, 7.602, 7.455], [0.765, 8.662, 12.889], [8.712, 0.802, 5.234], [2.923, 8.429, 11.508], [2.51, 1.845, 7.545], [9.058, 1.016, 9.808], [7.004, 5.658, 11.783], [9.062, 2.464, 12.182], [8.751, 2.014, 23.525], [3.25, 6.972, 19.314], [8.626, 0.299, 19.431], [5.204, 7.874, 17.796], [7.373, 1.933, 19.91], [8.721, 3.765, 21.57], [3.21, 5.966, 14.725], [7.173, 3.902, 18.222], [1.066, 9.0, 23.598], [4.724, 9.022, 19.975], [2.121, 3.484, 17.684], [2.154, 5.457, 19.689], [4.875, 5.502, 22.054], [8.754, 9.006, 23.534], [8.718, 10.753, 21.578], [0.268, 9.599, 15.773], [5.995, 3.756, 21.758], [3.505, 2.007, 23.537], [8.724, 7.264, 21.569], [2.132, 1.967, 19.675], [0.751, 7.258, 21.769], [3.256, 3.734, 19.389], [2.196, 0.406, 17.633], [0.291, 1.874, 16.025], [3.507, 8.997, 23.525], [7.465, 7.255, 23.151], [2.426, 3.285, 14.69], [10.131, 5.51, 22.056], [9.825, 9.113, 19.95], [5.13, 10.591, 18.119], [7.46, 3.76, 23.151], [3.472, 7.236, 21.577], [8.798, 7.373, 19.429], [3.29, 0.277, 19.401], [10.131, 9.005, 22.068], [3.466, 10.759, 21.58], [3.466, 3.746, 21.571], [3.505, 5.493, 23.531], [10.132, 2.008, 22.063], [1.064, 2.008, 23.593], [1.062, 5.508, 23.589], [7.462, 10.757, 23.159], [9.095, 0.498, 16.03], [0.623, 5.402, 15.73], [0.743, 3.758, 21.772], [2.216, 10.754, 23.168], [6.316, 9.003, 23.582], [0.744, 10.755, 21.785], [8.703, 3.651, 19.505], [5.743, 5.426, 17.896], [6.31, 5.506, 23.58], [9.907, 3.662, 17.936], [8.752, 5.514, 23.521], [2.409, 4.717, 16.115], [6.116, 2.06, 18.395], [6.449, 7.663, 14.255], [4.65, 1.94, 19.896], [2.214, 7.25, 23.161], [0.899, 9.059, 17.786], [7.515, 6.445, 18.262], [4.874, 2.007, 22.06], [2.171, 7.964, 16.693], [6.312, 2.013, 23.584], [9.929, 1.979, 19.879], [10.08, 10.738, 17.998], [4.883, 9.001, 22.058], [0.709, 2.086, 18.088], [5.99, 10.757, 21.774], [2.261, 8.874, 19.332], [2.215, 3.754, 23.159], [5.997, 7.252, 21.76], [9.504, 5.518, 19.922], [6.988, 5.408, 14.125], [7.933, 9.61, 15.194], [5.596, 3.851, 13.545], [4.416, 7.491, 15.654], [5.84, 5.739, 15.989], [2.045, 0.692, 15.351], [8.972, 7.138, 15.055], [4.743, 3.52, 17.906], [9.954, 3.333, 14.169], [9.156, 5.545, 16.818], [8.434, 4.313, 15.248], [6.959, 2.033, 13.108], [3.631, 5.891, 17.49], [10.078, 7.491, 17.862], [7.281, 9.139, 19.129], [0.86, 7.546, 14.949], [4.784, 5.572, 19.841], [3.536, 4.375, 13.117], [2.913, 9.009, 14.226]]}, "notes_on_the_results": {"known_limit": "Where our DFT code holds a lanthanide's 4f shell in the core, it uses pslibrary's PAW files with an added f projector. That projector was set by agreement with VASP, so a repeat in VASP isn't wholly independent. "}, "run_times": ["melt and quench of 2 cells with the learned potential PET-MAD, 64 runs (163 atoms): 2,043 to 5,479 s each on 4 vCPUs (AMD EPYC, Intel Xeon).", "r²SCAN relaxation in our DFT code, 127 runs (163 atoms): 131 to 1,026 s each on 16 vCPUs (AMD EPYC, Intel Xeon).", "HSE06 single point in our DFT code, 4 runs (163 atoms): 568 to 912 s each on 16 vCPUs (AMD EPYC, Intel Xeon)."]}